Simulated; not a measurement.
{"formula": "TiMo2Al", "space_group": "F-43m", "property": "Bader charges", "method": {"name": "r²SCAN, with Bader's analysis of the density", "program": "our DFT code", "known_error": "In our tests on over 100 crystals, our DFT code's and VASP's mean charges of an element differed by 0.01 e in the median, and by about 0.3 e at most, in perchlorates, where our DFT code's match a calculation with all the electrons."}, "notes": ["Sites are numbered by element in the order of the structure's list, and are given only where an element's atoms differ by 0.05 e or more.", "A Bader charge is not an oxidation state: in a salt it's usually smaller, and in an alloy it also counts how the atoms share the space.", "Our own script averages the atoms' charges, and gives any maximum of the density on a bond between two like atoms of a non-metal or metalloid to those atoms.", "Electrons between the atoms, as in an electride, count as an atom's unless the density has a maximum there."], "values": {"mean_charges_e": {"Ti": 1.2, "Mo": -0.79, "Al": 0.38}, "charges_of_unlike_sites_e": {"Mo1": -0.94, "Mo2": -0.64}, "mean_basin_volumes_Å3": {"Ti": 10.4, "Mo": 19.7, "Al": 12.3}}, "structure": {"cell": {"a": 6.283}, "sites": [["Ti", "4a", 0, 0, 0], ["Mo", "4b", 0.5, 0.5, 0.5], ["Mo", "4c", 0.25, 0.25, 0.25], ["Al", "4d", 0.75, 0.75, 0.75]], "relaxed_in": "r²SCAN", "starting_structure": "a calculated one from the Open Quantum Materials Database"}, "ground_state": {"method": "r²SCAN", "program": "our DFT code", "energy_above_hull_meV_per_atom": 92, "magnetic_order": "none"}, "run_times": {"this_property": ["Our DFT code, r²SCAN single point with Bader charges (4 atoms, 15×15×15 k-mesh): 18 s on 4 vCPUs (Intel Xeon)."]}}